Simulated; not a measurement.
{"material": "amorphous Si₀.₇Ca₀.₃O₁.₇ on 4H-SiC", "family": "amorphous insulators on GaN and silicon carbide", "design": {"channel": "4H-SiC", "host": "Si", "guest": "Ca", "share": 0.3, "nitrogen": 0}, "what": "one periodic stack of amorphous Si₀.₇Ca₀.₃O₁.₇ and 4H-SiC(0001), with two interfaces", "formula": "Ca12C120H24O80Si148", "method": "Quenched from the melt with the learned potential PET-MAD, and partly relaxed in r²SCAN with the channel's inner planes held. The barriers use this stack's line-up, HSE06 edges for the channel, and dielectric-dependent PBE0 edges for the vibrating glass. The channel is two mirrored halves, whose backs are capped with hydrogen and face each other across a gap.", "check_against_measurements": {"summary": "Barriers for holes were compared with 18 photoemission values from three groups, mostly of simple oxides on GaN. A change of insulator within one group's values was 0.63 eV off, against 1.03 eV for predicting no change, but among the metal oxides alone it was hardly better than predicting no change. Barriers for electrons failed the same check (1.6 eV off, no better than no change), and oxynitrides, the interface's own dipole and the other properties are unchecked.", "properties": {"barrier for holes": {"bar": "missed, with an error in a change of 0.63 eV, where 0.5 was allowed and predicting no change gives 1.03", "least_change_taken_as_resolved": "0.65 eV"}}, "failed": {"barrier for electrons": "an error in a change of 1.63 eV, against a bar of 0.50 and 1.60 for predicting no change"}}, "known_limit": "Against 12 measured cases on GaN and SiC, ten of this method's conduction edges were within about 0.8 eV, as often high as low. MgO's was about 3 eV too low, and that of an oxide of Al and Ti 1.5 eV too high. So a change in the barrier for electrons between insulators was no better than predicting none.", "caveats": ["By our own rule, a cell is partly crystallised if its cations' strongest Bragg peak is over half a perfect crystal's. Glassy ones have 0.15 to 0.4 of it, and some lie between.", "The hybrid's gaps of these glasses can miss those of real films by about 2 eV either way. Silica's is 9.9 eV against a measured 8.9 (Afanas'ev and Stesmans, 2000), and MgO's barriers on GaN are 2.3 eV for holes and 0.1 for electrons, against a measured 1.2 and 2.8 (Supardan and colleagues, 2019)."], "against_photoemission": "This very pair wasn't compared. In the check's SiO₂ on 4H-SiC, the insulator's conduction edge over the channel's valence edge is 0.13 eV above one group's measured value, and the barrier for holes is 0.88 eV above one group's measured value. This design may miss by another amount.", "quench_ps": 13.8, "partly_crystallised": false, "strongest_bragg_peak_of_the_cations": 0.211, "barriers_ev": {"electrons": 3.158, "holes": 1.929}, "r2scan_gap_at_one_k_point_ev": 2.009, "largest_force_left_ev_angstrom": 0.093, "structure_from_learned_potential": {"lattice_angstrom": [[9.228, 5.328, 0.0], [-9.228, 5.328, 0.0], [0.0, 0.0, 47.354]], "sites_fractional": [["Si", 0.9963, 0.4938, 0.5806], ["Si", 0.1669, 0.8349, 0.5714], ["Si", 0.0086, 0.0141, 0.581], ["Si", 0.1692, 0.3344, 0.5774], ["Si", 0.3361, 0.6686, 0.5797], ["Si", 0.3379, 0.1718, 0.5775], ["Si", 0.4999, 0.499, 0.5784], ["Si", 0.6699, 0.8316, 0.5807], ["Si", 0.5054, 0.0022, 0.5778], ["Si", 0.6592, 0.3343, 0.5793], ["Si", 0.8391, 0.6692, 0.5821], ["Si", 0.8322, 0.1723, 0.5784], ["C", 0.1648, 0.6651, 0.567], ["C", 0.3358, 0.001, 0.5655], ["C", 0.1703, 0.1687, 0.5645], ["C", 0.3349, 0.5037, 0.5654], ["C", 0.5032, 0.8336, 0.5661], ["C", 0.4989, 0.3353, 0.5634], ["C", 0.6705, 0.6668, 0.5668], ["C", 0.8357, 0.003, 0.5675], ["C", 0.666, 0.1701, 0.5648], ["C", 0.8337, 0.5003, 0.5671], ["C", 0.002, 0.8408, 0.5666], ["C", 0.0015, 0.3346, 0.5648], ["Si", 0.1658, 0.6651, 0.5254], ["Si", 0.3342, 0.0009, 0.5247], ["Si", 0.1669, 0.167, 0.5252], ["Si", 0.334, 0.5008, 0.5256], ["Si", 0.5014, 0.833, 0.5259], ["Si", 0.5, 0.3342, 0.5248], ["Si", 0.6674, 0.6663, 0.5264], ["Si", 0.8338, 0.0005, 0.5265], ["Si", 0.6669, 0.1677, 0.5254], ["Si", 0.8327, 0.4996, 0.5266], ["Si", 0.9994, 0.8349, 0.5255], ["Si", 0.9996, 0.3334, 0.5254], ["C", 0.1667, 0.5, 0.5124], ["C", 0.3333, 0.8333, 0.5124], ["C", 0.1667, 1.0, 0.5124], ["C", 0.3333, 0.3333, 0.5124], ["C", 0.5, 0.6667, 0.5124], ["C", 0.5, 0.1667, 0.5124], ["C", 0.6667, 0.5, 0.5124], ["C", 0.8333, 0.8333, 0.5124], ["C", 0.6667, 1.0, 0.5124], ["C", 0.8333, 0.3333, 0.5124], ["C", 0.0, 0.6667, 0.5124], ["C", 0.0, 0.1667, 0.5124], ["Si", 0.1667, 0.5, 0.4724], ["Si", 0.3333, 0.8333, 0.4724], ["Si", 0.1667, 1.0, 0.4724], ["Si", 0.3333, 0.3333, 0.4724], ["Si", 0.5, 0.6667, 0.4724], ["Si", 0.5, 0.1667, 0.4724], ["Si", 0.6667, 0.5, 0.4724], ["Si", 0.8333, 0.8333, 0.4724], ["Si", 0.6667, 1.0, 0.4724], ["Si", 0.8333, 0.3333, 0.4724], ["Si", 0.0, 0.6667, 0.4724], ["Si", 0.0, 0.1667, 0.4724], ["C", 0.1667, 0.6667, 0.459], ["C", 0.3333, 0.0, 0.459], ["C", 0.1667, 0.1667, 0.459], ["C", 0.3333, 0.5, 0.459], ["C", 0.5, 0.8333, 0.459], ["C", 0.5, 0.3333, 0.459], ["C", 0.6667, 0.6667, 0.459], ["C", 0.8333, 0.0, 0.459], ["C", 0.6667, 0.1667, 0.459], ["C", 0.8333, 0.5, 0.459], ["C", 0.0, 0.8333, 0.459], ["C", 0.0, 0.3333, 0.459], ["Si", 0.1667, 0.6667, 0.4192], ["Si", 0.3333, 0.0, 0.4192], ["Si", 0.1667, 0.1667, 0.4192], ["Si", 0.3333, 0.5, 0.4192], ["Si", 0.5, 0.8333, 0.4192], ["Si", 0.5, 0.3333, 0.4192], ["Si", 0.6667, 0.6667, 0.4192], ["Si", 0.8333, 0.0, 0.4192], ["Si", 0.6667, 0.1667, 0.4192], ["Si", 0.8333, 0.5, 0.4192], ["Si", 0.0, 0.8333, 0.4192], ["Si", 0.0, 0.3333, 0.4192], ["C", 1.0, 0.5, 0.406], ["C", 0.1667, 0.8333, 0.406], ["C", 0.0, 0.0, 0.406], ["C", 0.1667, 0.3333, 0.406], ["C", 0.3333, 0.6667, 0.406], ["C", 0.3333, 0.1667, 0.406], ["C", 0.5, 0.5, 0.406], ["C", 0.6667, 0.8333, 0.406], ["C", 0.5, 1.0, 0.406], ["C", 0.6667, 0.3333, 0.406], ["C", 0.8333, 0.6667, 0.406], ["C", 0.8333, 0.1667, 0.406], ["Si", 1.0, 0.5, 0.366], ["Si", 0.1667, 0.8333, 0.366], ["Si", 0.0, 0.0, 0.366], ["Si", 0.1667, 0.3333, 0.366], ["Si", 0.3333, 0.6667, 0.366], ["Si", 0.3333, 0.1667, 0.366], ["Si", 0.5, 0.5, 0.366], ["Si", 0.6667, 0.8333, 0.366], ["Si", 0.5, 1.0, 0.366], ["Si", 0.6667, 0.3333, 0.366], ["Si", 0.8333, 0.6667, 0.366], ["Si", 0.8333, 0.1667, 0.366], ["C", 0.1667, 0.6667, 0.3527], ["C", 0.3333, 0.0, 0.3527], ["C", 0.1667, 0.1667, 0.3527], ["C", 0.3333, 0.5, 0.3527], ["C", 0.5, 0.8333, 0.3527], ["C", 0.5, 0.3333, 0.3527], ["C", 0.6667, 0.6667, 0.3527], ["C", 0.8333, 0.0, 0.3527], ["C", 0.6667, 0.1667, 0.3527], ["C", 0.8333, 0.5, 0.3527], ["C", 0.0, 0.8333, 0.3527], ["C", 0.0, 0.3333, 0.3527], ["H", 0.1667, 0.6667, 0.3301], ["H", 0.3333, 0.0, 0.3301], ["H", 0.1667, 0.1667, 0.3301], ["H", 0.3333, 0.5, 0.3301], ["H", 0.5, 0.8333, 0.3301], ["H", 0.5, 0.3333, 0.3301], ["H", 0.6667, 0.6667, 0.3301], ["H", 0.8333, 0.0, 0.3301], ["H", 0.6667, 0.1667, 0.3301], ["H", 0.8333, 0.5, 0.3301], ["H", 0.0, 0.8333, 0.3301], ["H", 0.0, 0.3333, 0.3301], ["Si", 0.9999, 0.5042, 0.9998], ["Si", 0.1684, 0.8378, 0.0007], ["Si", 0.0005, 0.0007, 0.0012], ["Si", 0.1672, 0.3364, 0.0002], ["Si", 0.3348, 0.6676, 0.0012], ["Si", 0.3348, 0.1665, 0.0007], ["Si", 0.4973, 0.5007, 0.9998], ["Si", 0.6715, 0.8334, 0.9992], ["Si", 0.4962, 0.0002, 0.001], ["Si", 0.673, 0.3375, 0.9991], ["Si", 0.8352, 0.67, 0.001], ["Si", 0.8254, 0.1586, 0.999], ["C", 0.1677, 0.669, 0.0128], ["C", 0.3327, 0.0014, 0.0151], ["C", 0.1678, 0.169, 0.0125], ["C", 0.3332, 0.5005, 0.0145], ["C", 0.5039, 0.8352, 0.0123], ["C", 0.5031, 0.3358, 0.0117], ["C", 0.6651, 0.6653, 0.0131], ["C", 0.8334, 0.9997, 0.0138], ["C", 0.6653, 0.1679, 0.0128], ["C", 0.8344, 0.5029, 0.0136], ["C", 0.0015, 0.8348, 0.0142], ["C", 0.996, 0.3317, 0.0114], ["Si", 0.1666, 0.667, 0.0531], ["Si", 0.333, 0.0002, 0.054], ["Si", 0.1668, 0.167, 0.0531], ["Si", 0.3335, 0.5, 0.0537], ["Si", 0.5012, 0.8337, 0.0529], ["Si", 0.5009, 0.3339, 0.0528], ["Si", 0.666, 0.6663, 0.0532], ["Si", 0.833, 0.9999, 0.0534], ["Si", 0.6665, 0.1671, 0.053], ["Si", 0.8334, 0.5005, 0.0534], ["Si", 0.0004, 0.8335, 0.0536], ["Si", 0.9989, 0.3327, 0.0525], ["C", 0.1667, 0.5, 0.0663], ["C", 0.3333, 0.8333, 0.0663], ["C", 0.1667, 1.0, 0.0663], ["C", 0.3333, 0.3333, 0.0663], ["C", 0.5, 0.6667, 0.0663], ["C", 0.5, 0.1667, 0.0663], ["C", 0.6667, 0.5, 0.0663], ["C", 0.8333, 0.8333, 0.0663], ["C", 0.6667, 1.0, 0.0663], ["C", 0.8333, 0.3333, 0.0663], ["C", 0.0, 0.6667, 0.0663], ["C", 0.0, 0.1667, 0.0663], ["Si", 0.1667, 0.5, 0.1063], ["Si", 0.3333, 0.8333, 0.1063], ["Si", 0.1667, 1.0, 0.1063], ["Si", 0.3333, 0.3333, 0.1063], ["Si", 0.5, 0.6667, 0.1063], ["Si", 0.5, 0.1667, 0.1063], ["Si", 0.6667, 0.5, 0.1063], ["Si", 0.8333, 0.8333, 0.1063], ["Si", 0.6667, 1.0, 0.1063], ["Si", 0.8333, 0.3333, 0.1063], ["Si", 0.0, 0.6667, 0.1063], ["Si", 0.0, 0.1667, 0.1063], ["C", 0.1667, 0.6667, 0.1197], ["C", 0.3333, 0.0, 0.1197], ["C", 0.1667, 0.1667, 0.1197], ["C", 0.3333, 0.5, 0.1197], ["C", 0.5, 0.8333, 0.1197], ["C", 0.5, 0.3333, 0.1197], ["C", 0.6667, 0.6667, 0.1197], ["C", 0.8333, 0.0, 0.1197], ["C", 0.6667, 0.1667, 0.1197], ["C", 0.8333, 0.5, 0.1197], ["C", 0.0, 0.8333, 0.1197], ["C", 0.0, 0.3333, 0.1197], ["Si", 0.1667, 0.6667, 0.1595], ["Si", 0.3333, 0.0, 0.1595], ["Si", 0.1667, 0.1667, 0.1595], ["Si", 0.3333, 0.5, 0.1595], ["Si", 0.5, 0.8333, 0.1595], ["Si", 0.5, 0.3333, 0.1595], ["Si", 0.6667, 0.6667, 0.1595], ["Si", 0.8333, 0.0, 0.1595], ["Si", 0.6667, 0.1667, 0.1595], ["Si", 0.8333, 0.5, 0.1595], ["Si", 0.0, 0.8333, 0.1595], ["Si", 0.0, 0.3333, 0.1595], ["C", 1.0, 0.5, 0.1727], ["C", 0.1667, 0.8333, 0.1727], ["C", 0.0, 0.0, 0.1727], ["C", 0.1667, 0.3333, 0.1727], ["C", 0.3333, 0.6667, 0.1727], ["C", 0.3333, 0.1667, 0.1727], ["C", 0.5, 0.5, 0.1727], ["C", 0.6667, 0.8333, 0.1727], ["C", 0.5, 1.0, 0.1727], ["C", 0.6667, 0.3333, 0.1727], ["C", 0.8333, 0.6667, 0.1727], ["C", 0.8333, 0.1667, 0.1727], ["Si", 1.0, 0.5, 0.2127], ["Si", 0.1667, 0.8333, 0.2127], ["Si", 0.0, 0.0, 0.2127], ["Si", 0.1667, 0.3333, 0.2127], ["Si", 0.3333, 0.6667, 0.2127], ["Si", 0.3333, 0.1667, 0.2127], ["Si", 0.5, 0.5, 0.2127], ["Si", 0.6667, 0.8333, 0.2127], ["Si", 0.5, 1.0, 0.2127], ["Si", 0.6667, 0.3333, 0.2127], ["Si", 0.8333, 0.6667, 0.2127], ["Si", 0.8333, 0.1667, 0.2127], ["C", 0.1667, 0.6667, 0.226], ["C", 0.3333, 0.0, 0.226], ["C", 0.1667, 0.1667, 0.226], ["C", 0.3333, 0.5, 0.226], ["C", 0.5, 0.8333, 0.226], ["C", 0.5, 0.3333, 0.226], ["C", 0.6667, 0.6667, 0.226], ["C", 0.8333, 0.0, 0.226], ["C", 0.6667, 0.1667, 0.226], ["C", 0.8333, 0.5, 0.226], ["C", 0.0, 0.8333, 0.226], ["C", 0.0, 0.3333, 0.226], ["H", 0.1667, 0.6667, 0.2486], ["H", 0.3333, 0.0, 0.2486], ["H", 0.1667, 0.1667, 0.2486], ["H", 0.3333, 0.5, 0.2486], ["H", 0.5, 0.8333, 0.2486], ["H", 0.5, 0.3333, 0.2486], ["H", 0.6667, 0.6667, 0.2486], ["H", 0.8333, 0.0, 0.2486], ["H", 0.6667, 0.1667, 0.2486], ["H", 0.8333, 0.5, 0.2486], ["H", 0.0, 0.8333, 0.2486], ["H", 0.0, 0.3333, 0.2486], ["O", 0.3302, 0.6714, 0.6135], ["Si", 0.3366, 0.6847, 0.648], ["O", 0.4521, 0.94, 0.8798], ["O", 0.2132, 0.3687, 0.8748], ["O", 0.145, 0.5306, 0.7388], ["O", 0.4892, 0.2997, 0.8079], ["O", 0.2277, 0.5048, 0.8021], ["O", 0.9962, 0.4725, 0.615], ["O", 0.3002, 0.2888, 0.6506], ["O", 0.8067, 0.0331, 0.9134], ["O", 0.9465, 0.2432, 0.7383], ["O", 0.7512, 0.1762, 0.8221], ["O", 0.5257, 0.4991, 0.7695], ["Si", 0.3273, 0.5066, 0.953], ["O", 0.5249, 0.2323, 0.8858], ["Si", 0.0805, 0.5103, 0.8032], ["O", 0.0281, 0.2177, 0.8328], ["O", 0.5084, 0.0086, 0.6115], ["Si", 0.6531, 0.2995, 0.668], ["O", 0.0082, 0.2616, 0.6519], ["O", 0.1882, 0.3601, 0.9658], ["Si", 0.8528, 0.4314, 0.9438], ["O", 0.9055, 0.8293, 0.8214], ["O", 0.6233, 0.3305, 0.6125], ["Si", 0.2496, 0.2065, 0.6838], ["Si", 0.9116, 0.8872, 0.7885], ["Si", 0.4711, 0.3341, 0.6291], ["O", 0.4049, 0.7954, 0.7205], ["O", 0.8721, 0.6932, 0.6149], ["O", 0.5892, 0.7121, 0.7334], ["O", 0.8649, 0.4468, 0.7385], ["Ca", 0.094, 0.238, 0.7763], ["Ca", 0.9569, 0.548, 0.8777], ["O", 0.3024, 0.2143, 0.7658], ["Ca", 0.2558, 0.7528, 0.7586], ["O", 0.8137, 0.3442, 0.6571], ["O", 0.5832, 0.2953, 0.7545], ["Si", 0.7021, 0.4, 0.7306], ["O", 0.7836, 0.8317, 0.6679], ["Ca", 0.9741, 0.8505, 0.6493], ["O", 0.3398, 0.1507, 0.9661], ["Si", 0.3336, 0.7918, 0.8632], ["O", 0.7904, 0.1216, 0.9655], ["Ca", 0.4521, 0.6904, 0.8108], ["O", 0.3573, 0.8215, 0.8299], ["O", 0.0689, 0.0466, 0.7356], ["Si", 0.9864, 0.4041, 0.7461], ["Si", 0.4741, 0.3246, 0.7758], ["O", 0.7958, 0.7441, 0.77], ["Si", 0.9188, 0.325, 0.6348], ["O", 0.0872, 0.0916, 0.6674], ["Si", 0.773, 0.1401, 0.9314], ["O", 0.3357, 0.6503, 0.9668], ["O", 0.9856, 0.9831, 0.9668], ["Si", 0.6572, 0.6308, 0.751], ["O", 0.4907, 0.6928, 0.6578], ["O", 0.2845, 0.9679, 0.7471], ["O", 0.789, 0.8522, 0.869], ["O", 0.6757, 0.0025, 0.7295], ["Ca", 0.1431, 0.8371, 0.8244], ["O", 0.842, 0.6918, 0.9664], ["O", 0.3663, 0.6581, 0.8716], ["O", 0.0326, 0.0451, 0.6159], ["Si", 0.5509, 0.8427, 0.7384], ["Si", 0.5179, 0.9909, 0.6447], ["O", 0.0895, 0.9492, 0.7836], ["Ca", 0.4494, 0.0334, 0.7108], ["O", 0.1671, 0.7475, 0.8697], ["O", 0.7001, 0.829, 0.9648], ["O", 0.8256, 0.1923, 0.6124], ["O", 0.4926, 0.4953, 0.8852], ["O", 0.6577, 0.3021, 0.7024], ["Si", 0.7748, 0.7311, 0.8449], ["O", 0.9221, 0.2663, 0.8723], ["O", 0.3435, 0.0193, 0.92], ["Si", 0.6549, 0.8218, 0.6497], ["O", 0.6179, 0.1105, 0.9212], ["Si", 0.1897, 0.0412, 0.7541], ["O", 0.3537, 0.1799, 0.6117], ["O", 0.0925, 0.6615, 0.7952], ["O", 0.3193, 0.5188, 0.9201], ["O", 0.3233, 0.1192, 0.6938], ["Si", 0.8992, 0.267, 0.8369], ["Ca", 0.5752, 0.4093, 0.9188], ["Si", 0.3318, 0.0022, 0.9532], ["O", 0.8219, 0.512, 0.9191], ["O", 0.1668, 0.3218, 0.611], ["Ca", 0.5715, 0.4106, 0.8474], ["O", 0.7006, 0.3545, 0.9643], ["Ca", 0.7254, 0.0947, 0.7769], ["O", 0.6716, 0.822, 0.6149], ["Si", 0.1171, 0.2045, 0.638], ["O", 0.7013, 0.5499, 0.7274], ["O", 0.8856, 0.3128, 0.9288], ["Si", 0.0585, 0.2337, 0.8673], ["Si", 0.8751, 0.9531, 0.8952], ["O", 0.6181, 0.6509, 0.831], ["O", 0.9843, 0.4469, 0.833], ["O", 0.6519, 0.9727, 0.655], ["Si", 0.4876, 0.0789, 0.8989], ["O", 0.5649, 0.3798, 0.6589], ["O", 0.8802, 0.845, 0.9194], ["Si", 0.8506, 0.8378, 0.9527], ["O", 0.9888, 0.5168, 0.9656], ["O", 0.8104, 0.6112, 0.8576], ["Ca", 0.9213, 0.0817, 0.7062], ["O", 0.5402, 0.1287, 0.6623], ["O", 0.0299, 0.0869, 0.8835], ["Ca", 0.3051, 0.5467, 0.7047], ["O", 0.4864, 0.4768, 0.6126], ["O", 0.3657, 0.8522, 0.6545], ["O", 0.9699, 0.3789, 0.7814], ["O", 0.4726, 0.4977, 0.9644], ["O", 0.8819, 0.0184, 0.7855], ["O", 0.2305, 0.3136, 0.704], ["O", 0.5134, 0.8439, 0.7721], ["Si", 0.3551, 0.5158, 0.8865], ["O", 0.2077, 0.5683, 0.6655], ["O", 0.4681, 0.9929, 0.9671], ["O", 0.1856, 0.8628, 0.9662]]}, "structure_after_r2scan": {"lattice_angstrom": [[9.228, 5.328, 0.0], [-9.228, 5.328, 0.0], [0.0, 0.0, 47.354]], "sites_fractional": [["Si", 0.995, 0.4932, 0.5803], ["Si", 0.1657, 0.8339, 0.5719], ["Si", 0.007, 0.0137, 0.5809], ["Si", 0.1679, 0.3337, 0.5775], ["Si", 0.3356, 0.6673, 0.5798], ["Si", 0.3367, 0.1698, 0.5771], ["Si", 0.4982, 0.4972, 0.5785], ["Si", 0.6695, 0.8306, 0.5803], ["Si", 0.5039, 0.9998, 0.5775], ["Si", 0.6584, 0.3336, 0.5791], ["Si", 0.8398, 0.6702, 0.5821], ["Si", 0.8303, 0.1717, 0.5784], ["C", 0.1644, 0.6643, 0.567], ["C", 0.3349, 0.9994, 0.5652], ["C", 0.1696, 0.1683, 0.5645], ["C", 0.3338, 0.5027, 0.5655], ["C", 0.5024, 0.8321, 0.5659], ["C", 0.4983, 0.3345, 0.5632], ["C", 0.6693, 0.6654, 0.5668], ["C", 0.8344, 0.0027, 0.5674], ["C", 0.6643, 0.1688, 0.5648], ["C", 0.8328, 0.5001, 0.5671], ["C", 0.0017, 0.841, 0.5664], ["C", 0.0002, 0.3336, 0.5648], ["Si", 0.1658, 0.6651, 0.5254], ["Si", 0.3339, 0.0004, 0.5247], ["Si", 0.1668, 0.1669, 0.5253], ["Si", 0.334, 0.5007, 0.5258], ["Si", 0.5012, 0.8325, 0.526], ["Si", 0.4998, 0.3341, 0.5248], ["Si", 0.6671, 0.6657, 0.5266], ["Si", 0.8337, 0.0006, 0.5266], ["Si", 0.6666, 0.1674, 0.5255], ["Si", 0.8324, 0.4994, 0.5267], ["Si", 0.9996, 0.8351, 0.5255], ["Si", 0.9993, 0.3331, 0.5256], ["C", 0.1667, 0.5, 0.5124], ["C", 0.3333, 0.8333, 0.5124], ["C", 0.1667, 1.0, 0.5124], ["C", 0.3333, 0.3333, 0.5124], ["C", 0.5, 0.6667, 0.5124], ["C", 0.5, 0.1667, 0.5124], ["C", 0.6667, 0.5, 0.5124], ["C", 0.8333, 0.8333, 0.5124], ["C", 0.6667, 1.0, 0.5124], ["C", 0.8333, 0.3333, 0.5124], ["C", 0.0, 0.6667, 0.5124], ["C", 0.0, 0.1667, 0.5124], ["Si", 0.1667, 0.5, 0.4724], ["Si", 0.3333, 0.8333, 0.4724], ["Si", 0.1667, 1.0, 0.4724], ["Si", 0.3333, 0.3333, 0.4724], ["Si", 0.5, 0.6667, 0.4724], ["Si", 0.5, 0.1667, 0.4724], ["Si", 0.6667, 0.5, 0.4724], ["Si", 0.8333, 0.8333, 0.4724], ["Si", 0.6667, 1.0, 0.4724], ["Si", 0.8333, 0.3333, 0.4724], ["Si", 0.0, 0.6667, 0.4724], ["Si", 0.0, 0.1667, 0.4724], ["C", 0.1667, 0.6667, 0.459], ["C", 0.3333, 0.0, 0.459], ["C", 0.1667, 0.1667, 0.459], ["C", 0.3333, 0.5, 0.459], ["C", 0.5, 0.8333, 0.459], ["C", 0.5, 0.3333, 0.459], ["C", 0.6667, 0.6667, 0.459], ["C", 0.8333, 0.0, 0.459], ["C", 0.6667, 0.1667, 0.459], ["C", 0.8333, 0.5, 0.459], ["C", 0.0, 0.8333, 0.459], ["C", 0.0, 0.3333, 0.459], ["Si", 0.1667, 0.6667, 0.4192], ["Si", 0.3333, 0.0, 0.4192], ["Si", 0.1667, 0.1667, 0.4192], ["Si", 0.3333, 0.5, 0.4192], ["Si", 0.5, 0.8333, 0.4192], ["Si", 0.5, 0.3333, 0.4192], ["Si", 0.6667, 0.6667, 0.4192], ["Si", 0.8333, 0.0, 0.4192], ["Si", 0.6667, 0.1667, 0.4192], ["Si", 0.8333, 0.5, 0.4192], ["Si", 0.0, 0.8333, 0.4192], ["Si", 0.0, 0.3333, 0.4192], ["C", 1.0, 0.5, 0.406], ["C", 0.1667, 0.8333, 0.406], ["C", 0.0, 0.0, 0.406], ["C", 0.1667, 0.3333, 0.406], ["C", 0.3333, 0.6667, 0.406], ["C", 0.3333, 0.1667, 0.406], ["C", 0.5, 0.5, 0.406], ["C", 0.6667, 0.8333, 0.406], ["C", 0.5, 1.0, 0.406], ["C", 0.6667, 0.3333, 0.406], ["C", 0.8333, 0.6667, 0.406], ["C", 0.8333, 0.1667, 0.406], ["Si", 1.0, 0.5, 0.366], ["Si", 0.1667, 0.8333, 0.366], ["Si", 0.0, 0.0, 0.366], ["Si", 0.1667, 0.3333, 0.366], ["Si", 0.3333, 0.6667, 0.366], ["Si", 0.3333, 0.1667, 0.366], ["Si", 0.5, 0.5, 0.366], ["Si", 0.6667, 0.8333, 0.366], ["Si", 0.5, 1.0, 0.366], ["Si", 0.6667, 0.3333, 0.366], ["Si", 0.8333, 0.6667, 0.366], ["Si", 0.8333, 0.1667, 0.366], ["C", 0.1667, 0.6667, 0.3527], ["C", 0.3333, 0.0, 0.3527], ["C", 0.1667, 0.1667, 0.3527], ["C", 0.3333, 0.5, 0.3527], ["C", 0.5, 0.8333, 0.3527], ["C", 0.5, 0.3333, 0.3527], ["C", 0.6667, 0.6667, 0.3527], ["C", 0.8333, 0.0, 0.3527], ["C", 0.6667, 0.1667, 0.3527], ["C", 0.8333, 0.5, 0.3527], ["C", 0.0, 0.8333, 0.3527], ["C", 0.0, 0.3333, 0.3527], ["H", 0.1667, 0.6667, 0.3301], ["H", 0.3333, 0.0, 0.3301], ["H", 0.1667, 0.1667, 0.3301], ["H", 0.3333, 0.5, 0.3301], ["H", 0.5, 0.8333, 0.3301], ["H", 0.5, 0.3333, 0.3301], ["H", 0.6667, 0.6667, 0.3301], ["H", 0.8333, 0.0, 0.3301], ["H", 0.6667, 0.1667, 0.3301], ["H", 0.8333, 0.5, 0.3301], ["H", 0.0, 0.8333, 0.3301], ["H", 0.0, 0.3333, 0.3301], ["Si", 0.9986, 0.5013, 0.9996], ["Si", 0.1673, 0.8356, 0.0006], ["Si", 0.9994, 0.9984, 0.0009], ["Si", 0.1662, 0.3343, 0.0001], ["Si", 0.3337, 0.6656, 0.0007], ["Si", 0.334, 0.1648, 0.0004], ["Si", 0.4966, 0.4989, 0.9997], ["Si", 0.6709, 0.8316, 0.9991], ["Si", 0.4958, 0.9984, 0.0008], ["Si", 0.6716, 0.3347, 0.9991], ["Si", 0.8342, 0.6675, 0.0011], ["Si", 0.8252, 0.157, 0.9988], ["C", 0.1667, 0.6669, 0.0126], ["C", 0.3321, 0.9998, 0.015], ["C", 0.167, 0.1672, 0.0124], ["C", 0.3325, 0.499, 0.0144], ["C", 0.5029, 0.8333, 0.0121], ["C", 0.5022, 0.334, 0.0116], ["C", 0.6642, 0.6634, 0.0131], ["C", 0.833, 0.9984, 0.0137], ["C", 0.6648, 0.1658, 0.0128], ["C", 0.8335, 0.5007, 0.0135], ["C", 0.0008, 0.833, 0.0142], ["C", 0.9955, 0.3299, 0.0114], ["Si", 0.1664, 0.6666, 0.0529], ["Si", 0.3329, 1.0, 0.0538], ["Si", 0.1665, 0.1666, 0.0529], ["Si", 0.3334, 0.4998, 0.0535], ["Si", 0.5011, 0.8333, 0.0528], ["Si", 0.5008, 0.3336, 0.0526], ["Si", 0.6657, 0.6659, 0.0531], ["Si", 0.8329, 0.9996, 0.0532], ["Si", 0.6663, 0.1667, 0.0529], ["Si", 0.8332, 0.5001, 0.0532], ["Si", 0.0004, 0.8332, 0.0535], ["Si", 0.9987, 0.3322, 0.0524], ["C", 0.1667, 0.5, 0.0663], ["C", 0.3333, 0.8333, 0.0663], ["C", 0.1667, 1.0, 0.0663], ["C", 0.3333, 0.3333, 0.0663], ["C", 0.5, 0.6667, 0.0663], ["C", 0.5, 0.1667, 0.0663], ["C", 0.6667, 0.5, 0.0663], ["C", 0.8333, 0.8333, 0.0663], ["C", 0.6667, 1.0, 0.0663], ["C", 0.8333, 0.3333, 0.0663], ["C", 0.0, 0.6667, 0.0663], ["C", 0.0, 0.1667, 0.0663], ["Si", 0.1667, 0.5, 0.1063], ["Si", 0.3333, 0.8333, 0.1063], ["Si", 0.1667, 1.0, 0.1063], ["Si", 0.3333, 0.3333, 0.1063], ["Si", 0.5, 0.6667, 0.1063], ["Si", 0.5, 0.1667, 0.1063], ["Si", 0.6667, 0.5, 0.1063], ["Si", 0.8333, 0.8333, 0.1063], ["Si", 0.6667, 1.0, 0.1063], ["Si", 0.8333, 0.3333, 0.1063], ["Si", 0.0, 0.6667, 0.1063], ["Si", 0.0, 0.1667, 0.1063], ["C", 0.1667, 0.6667, 0.1197], ["C", 0.3333, 0.0, 0.1197], ["C", 0.1667, 0.1667, 0.1197], ["C", 0.3333, 0.5, 0.1197], ["C", 0.5, 0.8333, 0.1197], ["C", 0.5, 0.3333, 0.1197], ["C", 0.6667, 0.6667, 0.1197], ["C", 0.8333, 0.0, 0.1197], ["C", 0.6667, 0.1667, 0.1197], ["C", 0.8333, 0.5, 0.1197], ["C", 0.0, 0.8333, 0.1197], ["C", 0.0, 0.3333, 0.1197], ["Si", 0.1667, 0.6667, 0.1595], ["Si", 0.3333, 0.0, 0.1595], ["Si", 0.1667, 0.1667, 0.1595], ["Si", 0.3333, 0.5, 0.1595], ["Si", 0.5, 0.8333, 0.1595], ["Si", 0.5, 0.3333, 0.1595], ["Si", 0.6667, 0.6667, 0.1595], ["Si", 0.8333, 0.0, 0.1595], ["Si", 0.6667, 0.1667, 0.1595], ["Si", 0.8333, 0.5, 0.1595], ["Si", 0.0, 0.8333, 0.1595], ["Si", 0.0, 0.3333, 0.1595], ["C", 1.0, 0.5, 0.1727], ["C", 0.1667, 0.8333, 0.1727], ["C", 0.0, 0.0, 0.1727], ["C", 0.1667, 0.3333, 0.1727], ["C", 0.3333, 0.6667, 0.1727], ["C", 0.3333, 0.1667, 0.1727], ["C", 0.5, 0.5, 0.1727], ["C", 0.6667, 0.8333, 0.1727], ["C", 0.5, 1.0, 0.1727], ["C", 0.6667, 0.3333, 0.1727], ["C", 0.8333, 0.6667, 0.1727], ["C", 0.8333, 0.1667, 0.1727], ["Si", 1.0, 0.5, 0.2127], ["Si", 0.1667, 0.8333, 0.2127], ["Si", 0.0, 0.0, 0.2127], ["Si", 0.1667, 0.3333, 0.2127], ["Si", 0.3333, 0.6667, 0.2127], ["Si", 0.3333, 0.1667, 0.2127], ["Si", 0.5, 0.5, 0.2127], ["Si", 0.6667, 0.8333, 0.2127], ["Si", 0.5, 1.0, 0.2127], ["Si", 0.6667, 0.3333, 0.2127], ["Si", 0.8333, 0.6667, 0.2127], ["Si", 0.8333, 0.1667, 0.2127], ["C", 0.1667, 0.6667, 0.226], ["C", 0.3333, 0.0, 0.226], ["C", 0.1667, 0.1667, 0.226], ["C", 0.3333, 0.5, 0.226], ["C", 0.5, 0.8333, 0.226], ["C", 0.5, 0.3333, 0.226], ["C", 0.6667, 0.6667, 0.226], ["C", 0.8333, 0.0, 0.226], ["C", 0.6667, 0.1667, 0.226], ["C", 0.8333, 0.5, 0.226], ["C", 0.0, 0.8333, 0.226], ["C", 0.0, 0.3333, 0.226], ["H", 0.1667, 0.6667, 0.2486], ["H", 0.3333, 0.0, 0.2486], ["H", 0.1667, 0.1667, 0.2486], ["H", 0.3333, 0.5, 0.2486], ["H", 0.5, 0.8333, 0.2486], ["H", 0.5, 0.3333, 0.2486], ["H", 0.6667, 0.6667, 0.2486], ["H", 0.8333, 0.0, 0.2486], ["H", 0.6667, 0.1667, 0.2486], ["H", 0.8333, 0.5, 0.2486], ["H", 0.0, 0.8333, 0.2486], ["H", 0.0, 0.3333, 0.2486], ["O", 0.3317, 0.6686, 0.6137], ["Si", 0.3435, 0.6758, 0.6483], ["O", 0.4406, 0.924, 0.8802], ["O", 0.2016, 0.3559, 0.8749], ["O", 0.1227, 0.5043, 0.7364], ["O", 0.4671, 0.2632, 0.8091], ["O", 0.2283, 0.4979, 0.8029], ["O", 0.9914, 0.4723, 0.6148], ["O", 0.2889, 0.2725, 0.6496], ["O", 0.809, 0.0263, 0.9136], ["O", 0.9434, 0.2128, 0.7375], ["O", 0.7428, 0.1507, 0.8209], ["O", 0.502, 0.4594, 0.7705], ["Si", 0.3254, 0.5026, 0.9528], ["O", 0.5244, 0.2206, 0.8853], ["Si", 0.0745, 0.4882, 0.8032], ["O", 0.0222, 0.1984, 0.8324], ["O", 0.5048, 0.9985, 0.6114], ["Si", 0.6441, 0.2882, 0.6686], ["O", 0.0049, 0.2683, 0.6513], ["O", 0.1864, 0.3569, 0.9657], ["Si", 0.8491, 0.4244, 0.9437], ["O", 0.8944, 0.8034, 0.8226], ["O", 0.6225, 0.3297, 0.6123], ["Si", 0.2398, 0.1793, 0.6819], ["Si", 0.8915, 0.8515, 0.7893], ["Si", 0.4679, 0.3267, 0.6285], ["O", 0.3913, 0.7615, 0.7202], ["O", 0.8784, 0.6998, 0.6147], ["O", 0.5704, 0.6753, 0.7351], ["O", 0.8345, 0.3897, 0.7419], ["Ca", 0.0726, 0.1946, 0.7759], ["Ca", 0.9452, 0.5238, 0.878], ["O", 0.2801, 0.1729, 0.767], ["Ca", 0.2407, 0.722, 0.7583], ["O", 0.8069, 0.3446, 0.6574], ["O", 0.5566, 0.255, 0.7553], ["Si", 0.6795, 0.3613, 0.7326], ["O", 0.7902, 0.8287, 0.6675], ["Ca", 0.9905, 0.8584, 0.6496], ["O", 0.3383, 0.148, 0.9659], ["Si", 0.3237, 0.776, 0.8634], ["O", 0.7914, 0.1208, 0.9652], ["Ca", 0.4466, 0.6797, 0.8127], ["O", 0.3466, 0.8084, 0.8302], ["O", 0.0511, 0.0153, 0.735], ["Si", 0.9737, 0.3698, 0.7462], ["Si", 0.4504, 0.2855, 0.7769], ["O", 0.7724, 0.7055, 0.7724], ["Si", 0.9119, 0.3264, 0.6347], ["O", 0.0685, 0.0952, 0.6682], ["Si", 0.772, 0.1328, 0.931], ["O", 0.334, 0.6469, 0.9664], ["O", 0.984, 0.9788, 0.9665], ["Si", 0.6354, 0.5925, 0.7532], ["O", 0.4991, 0.6858, 0.6568], ["O", 0.2608, 0.9319, 0.7441], ["O", 0.7809, 0.8348, 0.8697], ["O", 0.666, 0.9653, 0.7292], ["Ca", 0.1296, 0.8101, 0.8244], ["O", 0.8405, 0.6871, 0.9666], ["O", 0.3619, 0.6444, 0.8708], ["O", 0.0297, 0.0455, 0.6159], ["Si", 0.5363, 0.8098, 0.7386], ["Si", 0.5215, 0.9831, 0.6443], ["O", 0.0674, 0.9104, 0.7826], ["Ca", 0.4049, 0.9773, 0.7049], ["O", 0.1555, 0.7241, 0.8698], ["O", 0.6995, 0.826, 0.9647], ["O", 0.8201, 0.1936, 0.6122], ["O", 0.4802, 0.4748, 0.8849], ["O", 0.6383, 0.278, 0.7028], ["Si", 0.764, 0.7095, 0.8464], ["O", 0.9101, 0.2426, 0.8715], ["O", 0.3415, 0.0142, 0.92], ["Si", 0.6616, 0.8175, 0.649], ["O", 0.6147, 0.095, 0.9205], ["Si", 0.168, 0.0037, 0.7537], ["O", 0.3544, 0.1733, 0.6111], ["O", 0.077, 0.6345, 0.7946], ["O", 0.3149, 0.5109, 0.9198], ["O", 0.2731, 0.0506, 0.684], ["Si", 0.8896, 0.2435, 0.8361], ["Ca", 0.5721, 0.3997, 0.9184], ["Si", 0.3301, 0.9993, 0.9532], ["O", 0.8178, 0.5055, 0.9193], ["O", 0.1641, 0.3216, 0.611], ["Ca", 0.5582, 0.3897, 0.8471], ["O", 0.6978, 0.348, 0.9641], ["Ca", 0.7059, 0.0621, 0.7766], ["O", 0.6749, 0.8202, 0.6143], ["Si", 0.1091, 0.2051, 0.638], ["O", 0.6896, 0.5167, 0.7304], ["O", 0.8798, 0.3065, 0.9274], ["Si", 0.0507, 0.2165, 0.867], ["Si", 0.8707, 0.9401, 0.8953], ["O", 0.6088, 0.6313, 0.8318], ["O", 0.9735, 0.4229, 0.8323], ["O", 0.6574, 0.9681, 0.6546], ["Si", 0.4838, 0.0667, 0.8987], ["O", 0.5533, 0.3652, 0.6591], ["O", 0.8771, 0.8345, 0.9196], ["Si", 0.8491, 0.8324, 0.9528], ["O", 0.9859, 0.5083, 0.9653], ["O", 0.7961, 0.5877, 0.8591], ["Ca", 0.8885, 0.0319, 0.7068], ["O", 0.5377, 0.1186, 0.6614], ["O", 0.0258, 0.0706, 0.8829], ["Ca", 0.2924, 0.5128, 0.7052], ["O", 0.4814, 0.47, 0.6126], ["O", 0.3734, 0.8434, 0.6557], ["O", 0.9741, 0.3511, 0.7814], ["O", 0.471, 0.495, 0.9642], ["O", 0.8614, 0.9822, 0.7857], ["O", 0.2732, 0.2959, 0.7055], ["O", 0.4982, 0.8187, 0.7719], ["Si", 0.3466, 0.5014, 0.8863], ["O", 0.215, 0.5589, 0.6657], ["O", 0.4672, 0.9914, 0.9669], ["O", 0.1845, 0.8596, 0.9661]]}, "definitions": "The barrier for holes is the channel's valence edge less the insulator's, and that for electrons is the insulator's conduction edge less the channel's. By our own rule, the glass's valence edge passes over one filled level for every 20 anions, which in oxides usually puts it 0.2 to 0.7 eV under the highest, and with nitrogen can put it further. Its conduction edge passes over up to as many empty levels that are spread over fewer than ten atoms.", "run_times": ["r²SCAN and HSE06 on the channel's crystal (8 atoms): 8 s on 16 vCPUs (Intel Xeon).", "melt, quench and vibrations of the glass with PET-MAD, 6 runs (116 atoms): 2,373 to 3,043 s each on 4 vCPUs (AMD EPYC).", "r²SCAN relaxation of the glass in the DFT code, 6 runs (116 atoms): 282 to 1,093 s each on 16 vCPUs (AMD EPYC, Intel Xeon).", "levels of the glass in the DFT code, once with HSE06 and twice with dielectric-dependent PBE0, 6 runs (116 atoms): 269 to 482 s each on 16 vCPUs (AMD EPYC, Intel Xeon).", "melt and quench of the insulator on the channel with PET-MAD, 10 runs (288 atoms): 1,210 to 2,579 s each on 16 vCPUs (AMD EPYC).", "r²SCAN relaxation of the stack in the DFT code, 10 runs (384 atoms): 180 to 363 s each on 16 vCPUs (AMD EPYC, Intel Xeon)."]}